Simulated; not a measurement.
{"formula": "SrMo3O6(PO4)2", "space_group": "P2_1/m", "property": "Bader charges", "method": {"name": "r²SCAN+U (U = 2.7 eV on Mo), with Bader's analysis of the density", "program": "our DFT code", "known_error": "In our tests on over 100 crystals, our DFT code's and VASP's mean charges of an element differed by 0.01 e in the median, and by about 0.3 e at most, in perchlorates, where our DFT code's match a calculation with all the electrons."}, "notes": ["Sites are numbered by element in the order of the structure's list, and are given only where an element's atoms differ by 0.05 e or more.", "A Bader charge is not an oxidation state: in a salt it's usually smaller, and in an alloy it also counts how the atoms share the space.", "Our own script averages the atoms' charges, and gives any maximum of the density on a bond between two like atoms of a non-metal or metalloid to those atoms.", "The remaining notes are on the crystal's structure and ground state.", "The gap in r²SCAN+U may be too narrow, but a U on Mo or W can also open a gap in a crystal that is really a metal.", "r²SCAN+U can choose the wrong magnetic order, or give one to a crystal that really has none.", "A U can give moments to a compound with one d electron that really has none, as it does the metal SrVO₃, and VO₂, whose ions really pair."], "caution": "The crystal's structure or ground state is in some doubt; see the notes after the results.", "structure": {"cell": {"a": 8.36, "b": 6.441, "c": 10.668, "beta": 112.74}, "sites": [["Sr", "2e", 0.0111, 0.25, 0.2471], ["Mo", "2e", 0.3352, 0.25, 0.8766], ["Mo", "2e", 0.748, 0.25, 0.5126], ["Mo", "2e", 0.7613, 0.25, 0.8337], ["P", "2e", 0.3431, 0.25, 0.5612], ["P", "2e", 0.3785, 0.25, 0.1998], ["O", "2e", 0.2742, 0.25, 0.6739], ["O", "2e", 0.4377, 0.25, 0.0805], ["O", "2e", 0.5349, 0.25, 0.3331], ["O", "2e", 0.5412, 0.25, 0.6149], ["O", "2e", 0.5589, 0.25, 0.8848], ["O", "2e", 0.8717, 0.25, 0.7029], ["O", "2e", 0.8944, 0.25, 0.4392], ["O", "2e", 0.9289, 0.25, 0.9854], ["O", "4f", 0.2154, 0.0269, 0.861], ["O", "4f", 0.2594, 0.0637, 0.1921], ["O", "4f", 0.2648, 0.0633, 0.4664]], "relaxed_in": "r²SCAN+U (U = 2.7 eV on Mo)", "starting_structure": "a measured one from the Crystallography Open Database"}, "values": {"mean_charges_e": {"Sr": 1.73, "Mo": 2.74, "P": 3.9, "O": -1.27}, "charges_of_unlike_sites_e": {"Mo1": 2.88, "Mo2": 2.68, "Mo3": 2.67, "O1": -1.48, "O2": -1.46, "O3": -1.51, "O4": -1.54, "O5": -1.1, "O6": -1.09, "O7": -0.89, "O8": -0.87, "O9": -0.95, "O10": -1.49, "O11": -1.48}, "mean_basin_volumes_Å3": {"Sr": 17.2, "Mo": 10.0, "P": 2.7, "O": 15.2}}, "ground_state": {"method": "r²SCAN+U", "program": "our DFT code", "energy_above_hull_meV_per_atom": 1, "magnetic_order": "ferrimagnetic"}, "notes_on_the_results": {"notes": ["The remaining notes are on the crystal's structure and ground state.", "Its opposed Mo moments are equal, as in an antiferromagnet, and it counts as ferrimagnetic only because no symmetry relates their sites.", "A U works against bonds between atoms of Mo or W, and favours moments in their place: in our tests with r²SCAN, it removed the pairs of MoO₂'s measured structure, and took the real La₂Mo₂O₇ from 9 to 67 meV per atom above the hull. Here such atoms have moments and lie near enough to bond, so those moments, the structure and any gap may be false, and the crystal may seem more stable than it is."]}, "run_times": {"this_property": ["Our DFT code, r²SCAN+U single point with Bader charges (40 atoms, 72 k-points, spin-polarised): 89 s on 16 vCPUs (AMD EPYC)."]}}